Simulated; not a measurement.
{"formula": "Ca4Ti4O11", "space_group": "P1", "property": "surface energy and work function", "of": {"face": "(0 1 0)", "terminations": ["O, with Ca at 0.88 Å beneath it as cut", "2 O, with CaO at 0.96 Å beneath it as cut"]}, "method": {"name": "r²SCAN on a slab", "program": "dft", "known_error": "In our r²SCAN tests on four faces of Fe and Ni, work functions were 0.25 to 1.0 eV too low, and Fe's mean surface energy matched measurement; other magnets' are untested."}, "notes": ["The slab was started in the crystal's magnetic order, and no other was tried at the face.", "The surface stress is rough: in our test on one face of a metal, it went from 0.8 to 1.9 N/m with the mesh and the thickness.", "The slab's two sides differ, so its energy and stress are their means, and any pair of numbers is in the order of the terminations.", "The slab's atoms weren't shaken in DFT, so any distortion that orders the orbitals at the face may have been missed. In our tests with a U on six faces whose ions have a choice of orbitals, shaking lowered two surface energies, by 12 and 23%.", "The slab is bare and stoichiometric. A learned potential (PET-OMat) chose its cut and starting positions, from which r²SCAN relaxed it, with its middle held. A reconstruction may have been missed, and no other thickness was tried.", "The remaining notes are on the crystal's structure and ground state.", "Without a U, r²SCAN can turn an insulating oxide or halide with moments into a metal.", "r²SCAN can give a metal moments that are too large, or that the real one lacks, and can choose the wrong order."], "caution": "Some of these results are doubtful; see the notes after them.", "structure": {"cell": {"a": 5.387, "b": 5.472, "c": 7.652, "alpha": 89.98, "beta": 89.75, "gamma": 90.18}, "sites": [["Ca", "1a", 0, 0, 0], ["Ca", "1a", 0.0021, 0.0762, 0.4858], ["Ca", "1a", 0.5005, 0.5905, 0.484], ["Ca", "1a", 0.5144, 0.4963, 0.0123], ["Ti", "1a", 0.008, 0.539, 0.2442], ["Ti", "1a", 0.5025, 0.0435, 0.2461], ["Ti", "1a", 0.5128, 0.0232, 0.7502], ["Ti", "1a", 0.9872, 0.5487, 0.7471], ["O", "1a", 0.0828, 0.5545, 0.9921], ["O", "1a", 0.2075, 0.8318, 0.7051], ["O", "1a", 0.2145, 0.8316, 0.2813], ["O", "1a", 0.3001, 0.3348, 0.2855], ["O", "1a", 0.4246, 0.0689, 0.9927], ["O", "1a", 0.5699, 0.0299, 0.4992], ["O", "1a", 0.6983, 0.7375, 0.7893], ["O", "1a", 0.7149, 0.7524, 0.2127], ["O", "1a", 0.7966, 0.2444, 0.7829], ["O", "1a", 0.7976, 0.2504, 0.2073], ["O", "1a", 0.9389, 0.5162, 0.4986]], "relaxed_in": "r²SCAN", "starting_structure": "a calculated one from the Open Quantum Materials Database", "slab": {"atoms": 38, "thickness_A": 10.9, "surface_cell": {"a": 5.39, "b": 7.65, "gamma": 90.2}}}, "values": {"mean_surface_energy_J_per_m2": 1.09, "work_function_eV": [2.94, 3.43], "mean_tensile_surface_stress_averaged_over_directions_N_per_m": 0.2, "outer_atoms_move_out_from_slab_middle_A": [{"O": -0.13}, {"O": -0.25}]}, "ground_state": {"method": "r²SCAN", "program": "dft", "energy_above_hull_meV_per_atom": 56, "magnetic_order": "ferromagnetic"}, "notes_on_the_results": {"notes": ["The cut breaks 12.1 Ca–O (2.39 to 2.70 Å) and 7.3 Ti–O (1.96 to 1.97 Å) bonds per nm², besides 4.9 Ca–O (3.07 to 3.09 Å) contacts, for the two new faces together.", "In r²SCAN+U (U = 1.4 eV on Ti) the crystal has a gap of 0.21 eV. Here it's relaxed and cut without the U, which our slabs keep only for closed shells, or for magnets with a clear gap. The slab's d or f electrons may still have settled in other orbitals than the crystal's, which isn't checked directly."]}, "run_times": {"this_property": ["The learned potential PET-OMat, first guess at the structure, which DFT may not use (19 atoms): 11 s on 4 vCPUs (AMD EPYC).", "The learned potential PET-OMat, screening and relaxations of candidate slabs, 3 runs (at most 96 atoms): from 3.0 min (1 face) to 7.1 min (15 faces) on 16 vCPUs (AMD EPYC), summing to 14 min.", "r²SCAN relaxation in a fixed cell, 4 runs (38 atoms, spin-polarised, cell with vacuum): from 2.9 min (49 k-points, 6 steps) to 5.4 min (35 k-points, 10 steps) on 16 vCPUs (AMD EPYC), summing to 15 min.", "r²SCAN single point, 6 runs (spin-polarised): from 2.5 min (19 atoms, 990 k-points) to 5.2 min (38 atoms, 80 k-points, cell with vacuum) on 16 vCPUs (AMD EPYC), summing to 25 min.", "r²SCAN single point (19 atoms, 1,056 k-points, spin-polarised): 12 s on one H100 GPU.", "Together these used 14 vCPU-hours and 12 s of an H100.", "These runs were for 4 cuts of its faces together."]}}